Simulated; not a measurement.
{"formula": "LaPd2As2", "space_group": "I4/mmm", "property": "relaxed structure and ground state", "method": {"name": "B3LYP", "program": "dft", "in_general": "The crystal is relaxed with density functional theory in a plane-wave PAW code, using B3LYP, a hybrid functional that was fitted to molecules, with a fifth of exact exchange, with spin. DFT starts from a learned potential's guess (PET-MAD or PET-OMat) where that lies near the starting structure, and from the starting structure too where the guess goes far. A few collinear magnetic orders are tried wherever a moment survives, and the relaxation keeps the starting symmetry unless such an order lowers it. All this is at 0 K, for perfectly ordered crystals, without zero-point energy, spin–orbit coupling, a Hubbard U or long-range dispersion forces. Here r²SCAN relaxes each crystal first and searches its magnetic orders. B3LYP then relaxes it again on a coarser k-mesh, and its energy is corrected to the usual mesh by the change that r²SCAN shows between the two. In HSE06, where we tested it, that leaves an error of about 2 meV per atom in an insulator, and up to 20 in a metal. Where both functionals give a crystal no moments and a gap of over 0.15 eV, and r²SCAN shows that the coarser mesh displaces its structure, that is corrected in the same way."}, "notes": ["B3LYP began from r²SCAN's result, and ran on a coarser k-mesh. Its energy is corrected to the usual mesh by the change that r²SCAN shows between the two, which in a metal leaves it uncertain by 5 to 20 meV per atom."], "structure": {"cell": {"a": 4.464, "c": 10.335}, "sites": [["La", "2a", 0, 0, 0], ["Pd", "4d", 0, 0.5, 0.25], ["As", "4e", 0, 0, 0.3775]], "relaxed_in": "B3LYP", "starting_structure": "a calculated one from the Materials Project", "before_relaxation": {"space_group": "I4/mmm", "cell": {"a": 4.33, "c": 10.443}, "sites": [["La", "2a", 0, 0, 0], ["Pd", "4d", 0, 0.5, 0.25], ["As", "4e", 0, 0, 0.3796]]}}, "values": {"volume_Å3_per_atom": 20.6, "density_g_per_cm3": 8.09, "formation_energy_eV_per_atom": -0.959, "band_gap_eV": 0.0, "magnetic_order": "none"}, "notes_on_the_results": {"notes": ["Relaxed LaPd₂As₂: space group I4/mmm, 5 atoms in the primitive cell, 20.60 Å³ per atom, 8.09 g/cm³", "Neighbours: La has 8 As at 3.40 Å and 8 Pd at 3.41 Å [2 more As at 3.90 Å]. Pd has 4 As at 2.59 Å, 4 Pd at 3.16 Å and 4 La at 3.41 Å [PdAs₄ tetrahedron, angles 105 to 119°]. As has 1 As at 2.53 Å, 4 Pd at 2.59 Å and 4 La at 3.40 Å.", "Formation energy: −0.959 eV per atom, from double hcp La (space group P6_3/mmc), fcc Pd (space group Fm-3m, ferromagnetic in the lowest state that our search found in B3LYP, unlike the real metal) and grey As (space group R-3m).", "Magnetism: no moments. No lower state with moments came from a search in r²SCAN, or from a start with high spins in B3LYP.", "r²SCAN had relaxed the crystal to 19.58 Å³ per atom.", "Band gap (B3LYP): none, so it is a metal."]}, "run_times": {"this_calculation": ["r²SCAN single point, 7 runs (5 atoms): from 4 s (147 k-points) to 12 s (864 k-points) on 4 vCPUs, summing to 48 s.", "r²SCAN relaxation (5 atoms, 400 k-points, 5 steps): 13 s on 4 vCPUs (Intel Xeon).", "B3LYP single point, 3 runs (5 atoms, 147 k-points): from 15 min to 48 min (spin-polarised) on 16 vCPUs, summing to 1.8 h.", "B3LYP relaxation (5 atoms, 147 k-points, 5 steps): 32 min on 16 vCPUs (Intel Xeon).", "Together these used 38 vCPU-hours."]}}